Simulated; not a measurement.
{"formula": "Ba3Am2O7", "space_group": "I4/mmm", "property": "altermagnetism and spin splitting", "method": {"name": "r²SCAN", "program": "dft", "known_error": "Its classing of a given order agreed with a second analysis for all 137 antiferromagnets in our tests, so it is as sure as the calculated order and structure."}, "notes": ["These values belong to the calculated collinear order, which may well not be the real one, and another order would have others.", "In the calculated order, spins are opposed in all of the Am–Am pairs at 4.39 Å and in none at 4.41 Å. The real crystal's pattern can be another.", "The values leave out spin–orbit coupling.", "The remaining notes are on the crystal's structure and ground state.", "Nearly all the compounds of Am from which the hull is built are copies of like elements' compounds, so a missing competing phase is likelier than usual.", "A partly filled 5f shell has several states in r²SCAN, and a calculation can end in one that is up to 0.1 eV per atom above the lowest, with another gap and another ranking of the magnetic orders. In our tests against measurement, r²SCAN bound trivalent americium too weakly, by about 0.8 eV for each Am atom, and tetravalent by 0.4. So it can make americium divalent where it really isn't.", "The moments on americium are the spins alone, without the orbital moment, which opposes the spin and is usually as large or larger. The real moments on americium, and their order, may be quite different, or they may vanish.", "r²SCAN can give a metal moments that are too large, or that the real one lacks, and can choose the wrong order."], "caution": "The crystal's structure or ground state is in some doubt; see the notes after the results.", "structure": {"cell": {"a": 4.407, "c": 22.052}, "sites": [["Ba", "2a", 0, 0, 0], ["Ba", "4e", 0, 0, 0.1862], ["Am", "4e", 0, 0, 0.4005], ["O", "2b", 0, 0, 0.5], ["O", "4e", 0, 0, 0.3014], ["O", "8g", 0, 0.5, 0.0982]], "relaxed_in": "r²SCAN", "starting_structure": "a guess, made by putting other elements into another crystal's structure, with its cell estimated from like compounds, by learned potentials and a fit to DFT's volumes"}, "values": {"is_altermagnet": false, "largest_spin_moment_within_a_sphere_μB": 4.66}, "ground_state": {"method": "r²SCAN", "program": "dft", "energy_above_hull_meV_per_atom": 14, "magnetic_order": "antiferromagnetic"}, "notes_on_the_results": {"notes": ["It isn't an altermagnet, since an inversion takes one spin's atoms to the other's, which makes the two spins' bands the same at every k-point. None of the orders that were searched is one.", "The remaining notes are on the crystal's structure and ground state.", "r²SCAN puts the filled 5f levels of americium too high and the empty ones too low, which can close a gap. Such salts are usually insulators, so the real crystal may well have a gap."]}}